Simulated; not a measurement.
{"formula": "ScMg2Sn3", "space_group": "Cmmm", "property": "relaxed structure and formation energy", "method": {"name": "r²SCAN", "program": "dft", "known_error": "On alloys and other crystals with few anions or none in our tests, it missed measured formation enthalpies by 0.05 eV per atom and volumes by 1.5% on average. Its competing phases and elements may have used any of our builds. Put on one zero, their energies agreed within 0.13 meV per atom in nine of ten, but about one magnetic run in fifty ended in another state."}, "notes": ["A learned potential took the relaxation's first steps, and DFT finished it. No distortion of lower symmetry was looked for, except any that an order of spins or orbitals brings, so the crystal may be unstable against one.", "The values with spin–orbit coupling rest on a further run, with no atom moved. All the others leave it out.", "The hull is built from a list of measured and predicted phases of these elements, in the same method. Most of those were relaxed by a learned potential and then loosely by DFT, which in a few left the potential's cell as it was.", "In our tests the cohesive energies of 22 transition metals missed by 0.4 eV per atom on average, and a compound carries its elements' errors in proportion.", "The states at the Fermi level are averaged over about 0.1 eV.", "A label such as Sn1 counts that element's sites, in the structure's order.", "The formation energy is relative to hcp Sc (ferromagnetic in r²SCAN, unlike the real metal; the moments lower that metal by about 40 meV per Sc atom), hcp Mg and grey Sn.", "Our list of phases has no other structure of this formula, so none was compared.", "r²SCAN puts grey tin, the reference for Sn, about 0.1 eV per atom too far below white tin, the metal (against the real difference in Mehl et al., arXiv:2010.07168). So a metal's formation energy can be about 0.1 eV too high for each Sn atom, as our fit to measured intermetallics also finds, with a wide scatter. That changes its energy above the hull only where elemental Sn is a competing phase."], "structure": {"cell": {"a": 4.579, "b": 14.254, "c": 4.209}, "sites": [["Sc", "2a", 0, 0, 0], ["Mg", "4i", 0, 0.3323, 0], ["Sn", "2c", 0.5, 0, 0.5], ["Sn", "4j", 0, 0.1659, 0.5]], "relaxed_in": "r²SCAN", "before_relaxation": {"source": "a calculated one from the Alexandria database", "space_group": "Cmmm", "cell": {"a": 4.563, "b": 14.399, "c": 4.25}, "sites": [["Sc", "2a", 0, 0, 0], ["Mg", "4i", 0, 0.334, 0], ["Sn", "2c", 0.5, 0, 0.5], ["Sn", "4j", 0, 0.1655, 0.5]]}}, "values": {"formation_energy_eV_per_atom": -0.286, "energy_above_hull_meV_per_atom": 81, "cohesive_energy_eV_per_atom": 3.16, "band_gap_eV": 0.0, "states_at_fermi_level_per_eV_per_atom": 0.43, "unenhanced_sommerfeld_coefficient_mJ_per_K2_per_mol_of_atoms": 1.02, "density_g_per_cm3": 5.44, "volume_Å3_per_atom": 22.89, "magnetic_order": "none", "formation_energy_with_spin_orbit_eV_per_atom": -0.286, "band_gap_with_spin_orbit_eV": 0.0, "states_at_fermi_level_with_spin_orbit_per_eV_per_atom": 0.43, "dimensions_of_bonding": 3, "is_polar": false, "nearest_neighbours_Å": {"Mg–Sn": 3.11, "Sc–Sn": 3.11}, "neighbours": {"Sc": "8 Sn (4 at 3.11 and 4 at 3.17 Å) and 4 Mg at 3.31 Å", "Mg": "8 Sn (4 at 3.11, 2 at 3.17 and 2 at 3.18 Å), 2 Mg at 3.28 Å and 2 Sc at 3.31 Å", "Sn1": "4 Sc at 3.11 Å, 4 Mg at 3.18 Å and 4 Sn at 3.29 Å [cuboctahedron]", "Sn2": "6 Mg (4 at 3.11 and 2 at 3.17 Å), 2 Sc at 3.17 Å and 4 Sn (2 at 3.29 and 2 at 3.32 Å) [cuboctahedron]"}, "lowest_mixture_of_other_formulas": [{"formula": "Mg2Sn", "space_group": "Fm-3m", "share_of_atoms": 0.5, "formation_energy_eV_per_atom": -0.26, "structure_is_from": "the Materials Project"}, {"formula": "ScSn2", "space_group": "I4_1/amd", "share_of_atoms": 0.5, "formation_energy_eV_per_atom": -0.473, "structure_is_from": "the Materials Project"}], "energy_above_that_mixture_meV_per_atom": 81}, "notes_on_the_results": {"notes": ["The relaxed crystal is itself among the listed phases, one from Alexandria.", "No lower state came from starting with parallel or opposed spins."]}, "run_times": {"relaxation_and_ground_state": ["The learned potential PET-MAD, first guess at the structure, which DFT may not use (6 atoms): 11 s on 4 vCPUs (Intel Xeon).", "r²SCAN single point, 9 runs: from 8 s (6 atoms, 288 k-points, light settings) to 18 s (12 atoms, 120 k-points, spin-polarised, light settings) on 4 vCPUs (AMD EPYC), summing to 1.9 min.", "r²SCAN single point, 2 runs (12 atoms, spin-polarised, light settings): 8 s (120 k-points) and 10 s (144 k-points) on 16 vCPUs (AMD EPYC).", "r²SCAN relaxation (6 atoms, 270 k-points, 5 steps): 17 s on 4 vCPUs (AMD EPYC).", "r²SCAN single point with band energies (6 atoms, 336 k-points, bands at 261 k-points): 9 s on 16 vCPUs (AMD EPYC).", "r²SCAN single point with density of states (6 atoms, 189 k-points, 1,512-point k-mesh for the density of states): 13 s on 4 vCPUs (AMD EPYC).", "r²SCAN+SOC single point with density of states (6 atoms, 189 k-points, 1,512-point k-mesh for the density of states): 18 s on 16 vCPUs (AMD EPYC).", "Together these used 22 vCPU-minutes."]}}